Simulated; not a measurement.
{"formula": "Ti5NbPt2", "space_group": "P-4m2", "property": "Bader charges", "method": {"name": "r²SCAN, with Bader's analysis of the density", "program": "our DFT code", "known_error": "In our tests on over 100 crystals, our DFT code's and VASP's mean charges of an element differed by 0.01 e in the median, and by about 0.3 e at most, in perchlorates, where our DFT code's match a calculation with all the electrons."}, "notes": ["Sites are numbered by element in the order of the structure's list, and are given only where an element's atoms differ by 0.05 e or more.", "A Bader charge is not an oxidation state: in a salt it's usually smaller, and in an alloy it also counts how the atoms share the space.", "Our own script averages the atoms' charges, and gives any maximum of the density on a bond between two like atoms of a non-metal or metalloid to those atoms.", "Electrons between the atoms, as in an electride, count as an atom's unless the density has a maximum there.", "The values leave out spin–orbit coupling."], "caution": "The crystal's structure or ground state is in some doubt; see the notes after the results.", "values": {"mean_charges_e": {"Ti": 1.01, "Nb": 0.29, "Pt": -2.67}, "charges_of_unlike_sites_e": {"Ti1": 1.1, "Ti2": 0.99}, "mean_basin_volumes_Å3": {"Ti": 11.6, "Nb": 17.3, "Pt": 26.9}}, "structure": {"cell": {"a": 5.087, "c": 4.991}, "sites": [["Ti", "1a", 0, 0, 0], ["Ti", "4k", 0.2508, 0.5, 0.2463], ["Nb", "1d", 0, 0, 0.5], ["Pt", "2g", 0, 0.5, 0.7491]], "relaxed_in": "r²SCAN", "starting_structure": "a calculated one from the Open Quantum Materials Database"}, "ground_state": {"method": "r²SCAN", "program": "our DFT code", "energy_above_hull_meV_per_atom": 0, "magnetic_order": "antiferromagnetic"}, "notes_on_the_results": {"notes": ["The remaining notes are on the crystal's structure and ground state.", "DFT often gives a metal weak moments that the real one lacks, so this one's may not be real."]}, "run_times": {"this_property": ["Our DFT code, r²SCAN single point with Bader charges (8 atoms, 686 k-points, spin-polarised): 72 s on 16 vCPUs (AMD EPYC)."]}}